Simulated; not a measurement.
{"formula": "MgNiGe", "space_group": "I4/mmm", "property": "relaxed structure and formation energy", "method": {"name": "r²SCAN", "program": "dft", "known_error": "On magnetic metals in our tests, it missed measured formation enthalpies by 0.08 eV per atom and volumes by 2% on average. Its competing phases and elements may have used any of our builds. Put on one zero, their energies agreed within 0.13 meV per atom in nine of ten, but about one magnetic run in fifty ended in another state."}, "notes": ["A learned potential took the relaxation's first steps, and DFT finished it. No distortion of lower symmetry was looked for, except any that an order of spins or orbitals brings, so the crystal may be unstable against one.", "The hull is built from a list of measured and predicted phases of these elements, in the same method. Most of those were relaxed by a learned potential and then loosely by DFT, which in a few left the potential's cell as it was.", "In our tests the cohesive energies of 22 transition metals missed by 0.4 eV per atom on average, and a compound carries its elements' errors in proportion.", "The states at the Fermi level are averaged over about 0.1 eV.", "The formation energy is relative to hcp Mg, ferromagnetic fcc Ni and diamond Ge."], "caution": "Some of these results are doubtful; see the notes after them.", "structure": {"cell": {"a": 3.932, "c": 12.072}, "sites": [["Mg", "4e", 0, 0, 0.1532], ["Ni", "4c", 0, 0.5, 0], ["Ge", "4e", 0, 0, 0.382]], "relaxed_in": "r²SCAN", "before_relaxation": {"source": "a calculated one from the Alexandria database", "space_group": "I4/mmm", "cell": {"a": 3.99, "c": 12.093}, "sites": [["Mg", "4e", 0, 0, 0.1516], ["Ni", "4c", 0, 0.5, 0], ["Ge", "4e", 0, 0, 0.3814]]}}, "values": {"formation_energy_eV_per_atom": -0.334, "energy_above_hull_meV_per_atom": 29, "cohesive_energy_eV_per_atom": 3.75, "band_gap_eV": 0.0, "states_at_fermi_level_per_eV_per_atom": 0.55, "unenhanced_sommerfeld_coefficient_mJ_per_K2_per_mol_of_atoms": 1.3, "density_g_per_cm3": 5.54, "volume_Å3_per_atom": 15.55, "magnetic_order": "ferromagnetic", "kind_of_order_is_decided_in_this_method": false, "net_moment_μB_per_formula_unit": 0.2, "dimensions_of_bonding": 3, "is_polar": false, "nearest_neighbours_Å": {"Ni–Ge": 2.43, "Mg–Ni": 2.7}, "neighbours": {"Mg": "4 Ni at 2.70 Å and 5 Ge (1 at 2.76 and 4 at 2.81 Å)", "Ni": "4 Ge at 2.43 Å, 4 Mg at 2.70 Å and 4 Ni at 2.78 Å", "Ge": "4 Ni at 2.43 Å and 5 Mg (1 at 2.76 and 4 at 2.81 Å)"}, "shortest_distances_of_other_pairs_Å": {"Ge–Ge": 2.85, "Mg–Mg": 3.63}, "lowest_mixture_of_other_formulas": [{"formula": "Mg4Ni7Ge6", "space_group": "Im-3m", "share_of_atoms": 0.63, "formation_energy_eV_per_atom": -0.354, "structure_is_by_analogy": true}, {"formula": "Mg2Ge", "space_group": "Fm-3m", "share_of_atoms": 0.236, "formation_energy_eV_per_atom": -0.351, "structure_is_from": "the Materials Project"}, {"formula": "Mg6Ni16Ge7", "space_group": "Fm-3m", "share_of_atoms": 0.134, "formation_energy_eV_per_atom": -0.357, "structure_is_from": "the Materials Project"}], "energy_above_that_mixture_meV_per_atom": 19}, "measured": ["Measured on MgNiGe (Pnma): volume 15.25 Å³/atom (293 K, diffraction)."], "notes_on_the_results": {"notes": ["The crystal lies 29 meV per atom above another structure of this formula, a measured one (COD 4335168) in space group Pnma. That structure has a formation energy of −0.363 eV per atom and 14.9 Å³ per atom, and is listed with 12 atoms in its primitive cell. On its own mesh of k-points, that structure's gap is zero in r²SCAN.", "The magnetic order is undecided, since the lowest states are too close to rank with confidence. DFT often gives a metal weak moments that the real one lacks, so this one's may not be real."]}, "run_times": {"relaxation_and_ground_state": ["The learned potential PET-OMat, first guess at the structure, which DFT may not use (6 atoms): 12 s on 4 vCPUs (AMD EPYC).", "r²SCAN single point, 16 runs: from 7 s (6 atoms, 400 k-points, light settings) to 28 s (12 atoms, 200 k-points, spin-polarised, light settings) on 4 vCPUs (Intel Xeon), summing to 4.3 min.", "r²SCAN relaxation, 4 runs (6 atoms): from 11 s (972 k-points, spin-polarised, 4 steps) to 17 s (972 k-points, 5 steps) on 16 vCPUs (Intel Xeon), summing to 56 s.", "r²SCAN single point with band energies (6 atoms, 972 k-points, bands at 210 k-points, spin-polarised): 17 s on 16 vCPUs (Intel Xeon).", "Together these used 37 vCPU-minutes."]}}